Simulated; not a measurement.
{"formula": "AuRhS2", "space_group": "R-3m", "property": "electric field gradients and quadrupole couplings", "method": {"name": "r²SCAN", "program": "dft", "known_error": "These runs use's own PAW data, which differ from the ground state's."}, "notes": ["The gradients are for atoms at rest. Vzz is the tensor's principal value of largest size. A coupling is the size of eQVzz/h, for the isotope's tabulated quadrupole moment Q (Stone, IAEA, INDC(NDS)-0833, 2021).", "Spin–orbit coupling is left out, which can move the gradients at and beside Au. In our tests it moved some heavy elements' by next to nothing, and Bi's in Bi₂Se₃ by over half."], "values": {"sites": {"Au": {"Vzz_1e21_V_per_m2": -48.5, "asymmetry": 0.0, "Vzz_axis": "along c (towards a neighbouring S)", "isotope": "197Au", "quadrupole_coupling_size_MHz": 641, "highest_NQR_line_MHz": 321}, "Rh": {"Vzz_1e21_V_per_m2": 5.72, "asymmetry": 0.0}, "S": {"Vzz_1e21_V_per_m2": 3.3, "asymmetry": 0.0, "isotope": "33S", "quadrupole_coupling_size_MHz": 5.53, "highest_NQR_line_MHz": 2.77}}}, "structure": {"cell": {"a": 3.548, "c": 20.897}, "sites": [["Au", "3a", 0, 0, 0], ["Rh", "3b", 0, 0, 0.5], ["S", "6c", 0, 0, 0.1099]], "relaxed_in": "r²SCAN", "starting_structure": "a calculated one from the Open Quantum Materials Database"}, "ground_state": {"method": "r²SCAN", "program": "dft", "energy_above_hull_meV_per_atom": 0, "magnetic_order": "none"}, "notes_on_the_results": {"notes": ["By Löwdin's projections in the DFT code, Au's d orbitals hold 9.66 electrons, and dxy + dx²−y² − (dxz + dyz)/2 − dz² is +0.26, with z along the axis of Vzz. These counts move charge from anions to cations, so they compare only between sites with like neighbours, and to about 0.03 electron. A positive imbalance makes Vzz more positive, but uneven p orbitals, which aren't counted, often outweigh it.", "The gradient at Au is less sure than the known error says. Those of linear gold(I) were 11 to 38% too small, and those of square-planar gold(III) up to 1.9 mm/s off, most of all where the measured one is near zero.", "The remaining notes are on the crystal's structure and ground state.", "At its size, the gap in r²SCAN is typically 20 to 40% too narrow, by our tests, and can be under half the real one."]}, "run_times": {"this_property": ["r²SCAN single point with electric field gradients (4 atoms, 578 k-points): 10 s on 4 vCPUs (Intel Xeon).", "r²SCAN single point (4 atoms, 578 k-points): 6 s on 4 vCPUs (AMD EPYC).", "Together these used 64 vCPU-seconds."]}}